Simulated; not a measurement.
{"material": "amorphous W₆₀Zr₂₄B₁₆", "nominal_atomic_percent": {"B": 16.0, "W": 60.0, "Zr": 24.0}, "how_its_cells_were_made": "The learned potential PET-MAD-S 1.6 cooled 6 melts of about 100 atoms (starting temperature 4500 K) at 120 K/ps, with its pressure corrected to DFT's, to 45% of their starting temperature, and then to 300 K in a few ps. VASP, in r²SCAN at one k-point, without spin, then relaxed each glass's atoms and volume at 0 K. So fast a quench leaves more disorder than a real glass has, and the composition may really crystallise or unmix.", "cell": "Number 2 of 6. One cell's values scatter about the glass's.", "atoms_in_the_cell": {"B": 16, "W": 60, "Zr": 24}, "structure": {"method": "A learned potential's quench, relaxed in r²SCAN by VASP.", "cubic_cell_side_angstrom": 11.789, "positions_angstrom": {"B": [[10.96, 3.48, 11.03], [1.08, 3.22, 2.75], [4.44, 6.12, 1.78], [0.74, 0.32, 9.7], [5.19, 3.7, 8.22], [5.43, 10.33, 2.56], [2.95, 0.6, 1.93], [11.16, 3.31, 3.01], [6.33, 7.3, 5.63], [4.61, 11.19, 9.53], [2.47, 4.78, 9.86], [8.33, 3.33, 4.67], [7.76, 1.7, 4.9], [3.32, 7.86, 9.09], [3.13, 7.5, 4.83], [5.36, 6.15, 0.33]], "W": [[1.04, 11.03, 7.75], [10.36, 11.69, 1.04], [5.18, 0.77, 1.95], [10.87, 9.03, 4.24], [1.62, 6.98, 10.43], [6.83, 11.08, 8.83], [8.1, 1.56, 8.97], [5.38, 1.51, 8.79], [5.3, 8.86, 9.02], [0.29, 4.73, 9.58], [11.36, 2.33, 1.11], [3.96, 7.76, 11.57], [1.2, 0.13, 0.18], [6.58, 0.66, 6.5], [4.96, 6.38, 3.96], [6.82, 3.8, 9.82], [4.19, 7.57, 6.82], [6.67, 11.41, 4.18], [2.88, 4.72, 2.75], [10.68, 1.23, 10.49], [10.17, 0.03, 8.29], [0.32, 1.94, 7.9], [9.51, 10.9, 3.27], [3.85, 0.72, 11.41], [9.98, 6.73, 3.26], [10.96, 9.33, 6.94], [4.47, 2.18, 6.37], [4.16, 3.2, 10.41], [0.14, 5.1, 3.85], [0.15, 4.36, 6.88], [9.59, 2.12, 6.43], [3.07, 2.24, 3.66], [5.6, 8.14, 1.83], [9.71, 4.93, 5.8], [7.6, 1.51, 2.49], [8.53, 11.3, 10.91], [2.41, 2.56, 1.1], [7.5, 5.59, 4.71], [6.53, 9.25, 6.62], [5.17, 5.12, 6.48], [6.48, 1.23, 11.39], [7.45, 8.43, 3.79], [10.98, 7.39, 11.28], [7.22, 6.06, 2.01], [0.35, 2.61, 4.96], [1.35, 2.57, 10.52], [3.97, 11.63, 4.12], [8.97, 7.65, 5.89], [2.83, 0.9, 8.88], [2.84, 3.47, 8.07], [7.21, 3.32, 6.77], [7.52, 10.87, 1.67], [2.2, 6.06, 7.91], [11.37, 0.02, 5.61], [1.5, 8.54, 7.94], [4.76, 9.08, 4.4], [3.09, 5.16, 0.21], [2.15, 0.99, 5.97], [9.87, 1.69, 3.8], [9.16, 4.31, 2.74]], "Zr": [[1.89, 9.68, 5.07], [5.81, 3.3, 4.05], [0.22, 9.23, 1.42], [9.57, 3.76, 8.82], [5.69, 10.15, 11.53], [4.05, 10.77, 7.12], [11.25, 9.89, 10.21], [3.2, 10.05, 1.63], [2.58, 10.01, 10.18], [6.97, 7.35, 10.87], [7.3, 6.26, 7.82], [10.69, 6.77, 8.37], [8.77, 10.75, 5.98], [2.73, 4.84, 5.36], [0.47, 7.06, 5.64], [0.88, 0.24, 3.08], [2.24, 7.3, 2.63], [5.6, 3.76, 1.02], [9.19, 5.51, 11.38], [8.67, 2.72, 0.11], [4.65, 5.84, 9.49], [8.62, 9.01, 8.79], [0.2, 5.05, 0.93], [8.99, 8.61, 1.12]]}}, "density": {"method": "The volume that VASP's r²SCAN gave after the learned potential's quench.", "known_error": "Against 31 measured amorphous metals it was 3% high on average, and its root-mean-square error in a change was 9%.", "g_per_cm3": 13.6}, "resistivity": {"method": "Calculated by the Kubo–Greenwood formula, in r²SCAN without spin, by our plane-wave PAW DFT code, at 500 eV on a shifted 3×3×3 mesh. The formula's delta function is broadened to a half-width of 0.1 eV at 1/e of its height. The conductivity is averaged over the axes. The structure is VASP's relaxed one, with no thermal motion, so the temperature enters only by the Fermi function. Spin–orbit coupling, localisation beyond the cell, and a real sample's impurities, voids and surfaces are left out.", "known_error": "It narrowly missed our bar on 93 measured amorphous metals with under 40% of Mn, Fe and Co. It was about 10% low on average, and the root-mean-square error of the logarithm was 26% (32% among films), against 53% for one constant. By a split made afterwards, the 71 that are based on transition metals give 21% against 28%, with 83% of clearly different pairs in the right order, where our bar is 85%. All ten that measure over 300 µΩ cm came out at 0.4 to 0.7 of that. Only one of the 93 held nitrogen, and none was a boride or phosphide of an early transition metal.", "cautions": ["Some of these results are doubtful; see the notes after them."], "at_300_k_microohm_cm": 176.0, "at_other_broadenings_microohm_cm": {"0.05 eV": 189.0, "0.2 eV": 171.0, "0.4 eV": 159.0}, "notes_on_the_results": {"cautions": ["In this cell, the program found no broadening at which the conductivity is level at 300 K.", "Among the checked alloys that were calculated at 100 to 200 µΩ cm, one constant did as well as this method (22%), so a small difference from another such alloy may not be real."]}}, "density_of_states": {"method": "Our sums over the same levels, in r²SCAN without spin, by our plane-wave PAW DFT code, each broadened by exp(−x²/s²) with s = 0.15 eV, and counting both spins.", "known_error": "It wasn't checked against measurements. A measured Sommerfeld coefficient is larger than the bare one, by the electrons' coupling to vibrations and spins.", "at_the_fermi_level_per_ev_and_atom": 0.62}, "run_times": ["r²SCAN ground state and Kubo–Greenwood sums in our DFT code (100 atoms): 249 s on 16 vCPUs (AMD EPYC)."]}